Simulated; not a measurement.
{"formula": "CeS", "space_group": "Fm-3m", "property": "relaxed structure and ground state", "method": {"name": "revPBE", "program": "dft", "in_general": "The crystal is relaxed with density functional theory in a plane-wave PAW code, using revPBE, a GGA functional, with spin. DFT starts from a learned potential's guess (PET-MAD or PET-OMat) where that lies near the starting structure, and from the starting structure too where the guess goes far. A few collinear magnetic orders are tried wherever a moment survives, and the relaxation keeps the starting symmetry unless such an order lowers it. All this is at 0 K, for perfectly ordered crystals, without zero-point energy, spin–orbit coupling, a Hubbard U or long-range dispersion forces.", "caveats": ["The ground state's runs didn't search the filling of the open d or f shell, so a state of lower energy, perhaps with a gap, may have been missed."]}, "notes": ["Ce's 4f electrons are in the valence. Functionals often place such levels poorly, and we haven't tested revPBE on them."], "structure": {"cell": {"a": 5.74}, "sites": [["Ce", "4a", 0, 0, 0], ["S", "4b", 0.5, 0.5, 0.5]], "relaxed_in": "revPBE", "starting_structure": "a measured one from the Crystallography Open Database", "before_relaxation": {"space_group": "Fm-3m", "cell": {"a": 5.778}, "sites": [["Ce", "4a", 0, 0, 0], ["S", "4b", 0.5, 0.5, 0.5]]}}, "values": {"volume_Å3_per_atom": 23.64, "density_g_per_cm3": 6.05, "formation_energy_eV_per_atom": -1.994, "band_gap_eV": 0.0, "magnetic_order": "antiferromagnetic", "net_spin_moment_μB_per_formula_unit": 0.0, "largest_atomic_spin_moment_μB": 0.62}, "measured": ["Measured at an unlisted temperature: a = 5.778 Å (Wyckoff, Crystal Structures, volume 1, 1963; COD 9008614). The relaxed volume is 2.0% smaller."], "notes_on_the_results": {"notes": ["Relaxed CeS: space group Fm-3m, 2 atoms in the primitive cell, 23.64 Å³ per atom, 6.05 g/cm³", "Neighbours: Ce has 6 S at 2.87 Å [CeS₆ octahedron]. S has 6 Ce at 2.87 Å.", "Formation energy: −1.994 eV per atom, from fcc Ce (space group Fm-3m) and orthorhombic S₈ (space group Fddd).", "Magnetism: antiferromagnetic, with no net moment. Spins are opposed in 2/3 of the Ce–Ce pairs at 4.06 Å and in none at 5.74 Å. The spins form alternating (100) layers, 2.9 Å apart. The pairs that S bridges at over 140° are Ce–S–Ce at 5.74 Å (180°), all parallel. The moments within atomic spheres, whose radii are about 0.4 of each atom's shortest bond and so grow with it, are Ce ±0.62 μB. A first search missed these moments, which only some starts reach. DFT often gives such a metal moments that the real one lacks, so these may not be real.", "This is the lowest state found from six collinear starts. On the structure relaxed from parallel spins, rougher runs with fewer k-points give the states these energies in meV per Ce, by the share of Ce–Ce pairs that are opposed: this order (2/3 at 4.05 Å and none at 5.72 Å), −7.8; half at 4.05 Å and all at 5.72 Å, −6.2; no moments, 0; parallel (0.3 μB on Ce), +0.5. With each relaxed and with the full k-points, this state lies 9.1 meV per Ce below the state without moments.", "Band gap (revPBE): none, so it is a metal. The density of states at the Fermi level, averaged over about 0.1 eV, is 2.02 per eV per atom."]}, "run_times": {"this_calculation": ["revPBE single point, 12 runs: from 1 s (2 atoms, 11×11×11 k-mesh, light settings) to 16 s (2 atoms, 11×11×11 k-mesh, spin-polarised, light settings) on 4 vCPUs, summing to 65 s.", "revPBE relaxation, 9 runs: from 10 s (2 atoms, 17×17×17 k-mesh, 4 steps) to 32 s (2 atoms, 12×12×12 k-mesh, spin-polarised, 4 steps) on 4 vCPUs, summing to 2.7 min.", "revPBE relaxation (4 atoms, 2,744 k-points, spin-polarised, 4 steps): 40 s on 16 vCPUs (AMD EPYC).", "revPBE single point with band energies (4 atoms, 2,744 k-points, bands at 205 k-points, spin-polarised): 45 s on 4 vCPUs (AMD EPYC).", "Together these used 29 vCPU-minutes."]}}